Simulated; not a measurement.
{"layers_of": "SiCl", "formula": "SiCl", "series": "Only the coverage changes.", "face": "W(110)", "about": "Part of a network of reactions for the thermal atomic layer deposition of W on itself. The slab was cut from the crystal at rev-vdW-DF2's lattice (a = 3.172 Å), and is 6.7 Å thick, with its lowest 50% of atoms held. In rev-vdW-DF2's tests of this slab with Cl, CO and an adatom, a finer k-mesh than the energies' moved an energy of adsorption by up to 0.04 eV (2.1%), a wider cell (where the site was the same) by 0.010 eV (0.5%), and more held layers by 0.02 eV (0.8%), where the percentages are of those energies' mean size.", "method": "Plane-wave PAW DFT in our DFT code. rev-vdW-DF2 made the structures and vibrations, from starts that learned potentials proposed, and r²SCAN+rVV10, optB88-vdW and RPBE are single points on those structures. optB88-vdW is close kin to rev-vdW-DF2, so their agreement shows little. RPBE has no dispersion, so it binds large fragments too weakly, to the slab and to each other. A star marks what is adsorbed. Energies are electronic, with no zero-point energy unless they say so. PET-MAD ran with D3 dispersion. The slab is W64, with its lowest 32 atoms held, in a cell of 1.14 nm² by 25 Å, with a dipole correction. Its k-mesh is 3×3 for structures and 3×3 for energies, which are extrapolated from a Gaussian smearing of 0.2 eV. Each energy had a search for lower electronic states. rev-vdW-DF2's also tested for a magnet, and the other methods have spin only where it found one. Each layer is the lowest that was found with every copy whole and touching the slab, and with no atom of the slab over about 1.8 Å from its site. It has to repeat with the cell, so an order that doesn't fit is missed. Copies may not come within bonding distance, of about 1.25 single bonds, except by metal, Si or B atoms, or as bare P. Nothing here tests a layer against breaking up, or against a compound of the film.", "known_errors": ["Against 9 binding energies of H, O and small molecules on Ru, Rh and Ir, derived from measurements, the mean absolute error was 0.33 eV (29% of the mean size) in rev-vdW-DF2, 0.49 (43%) in r²SCAN+rVV10, 0.33 (29%) in optB88-vdW and 0.29 (25%) in RPBE. In rev-vdW-DF2, all of them were too strong. RPBE's error is mostly that of NH₃ and two alkanes, which it binds too weakly or not at all. In rev-vdW-DF2, 7 differences between them of over 0.2 eV (0.61 on average) were 25% off, and 100% had the right sign. So rev-vdW-DF2 missed our pass mark (0.2 eV and 25%, with differences under 50% off and 85% right in sign). Trends between faces are barely tested. No measured case had a halogen, a precursor or a large ligand, or was on Mo or a compound.", "Against the 7 densest layers seen in vacuum on Ru and Rh, the mean absolute error was 0.10 of a layer (17% of the mean size) in rev-vdW-DF2, 0.14 (23%) in r²SCAN+rVV10, 0.10 (17%) in optB88-vdW and 0.08 (14%) in RPBE. Ours end where one more molecule binds by under 30 kT, partly at assumed temperatures, and Cl's and Br's were 56% and 31% too dense in rev-vdW-DF2, though slow sticking may limit the measured ones. Against 2 measured falls of binding with coverage on Ru, the mean absolute error was 0.18 eV (41% of the mean size) in rev-vdW-DF2, 0.15 (34%) in r²SCAN+rVV10, 0.18 (40%) in optB88-vdW and 0.07 (16%) in RPBE. So rev-vdW-DF2 met our pass mark (20% in the layers, and 0.2 eV and 50% in the falls). No measured case was of a large ligand, or on Mo or a compound.", "For 42 random fragments and faces, a search twice as long from another seed differed by 0.010 eV a copy on average over 216 counts (4% of their mean change with coverage), and 0.24 at worst, where no atom of the slab had moved by over 0.8 Å. Where one had, it was 0.037 eV a copy on average over 69 counts (11% of their mean change with coverage), and 0.23 at worst.", "In 54 random cases with no spin in the narrower cells, VASP's r²SCAN+rVV10 gave the changes in a copy's mean energy with coverage within 0.011 eV of this program's on average (2.4% of their mean size), and 0.05 eV at worst."], "search": "At each count the learned potential PET-MAD began 48 to 96 relaxations, of ordered and random arrangements and of changes to the lowest. Another learned potential also ranked the lowest, with short anneals. DFT relaxed up to 4 of each count, and a lower one may exist.", "reaction": "SiH4(g) + HCl(g) → SiCl* + 2.5 H2(g)", "how_to_read": "A further copy's energy is the mean for those added since the row before. Structures have z from the clean slab's highest atom. Only the last listed copy vibrates, with everything else still, and it needn't be a typical one.", "clean_face_in_rev-vdW-DF2": {"sides_Å": [[10.99, 0.0], [-3.66, 10.36]], "repeats_of_its_smallest_cell": 16, "work_function_eV": 5.02, "highest_atoms_Å": "W 0.00 0.00 -2.17; W -0.92 2.59 -2.17; W -1.83 5.18 -2.17; W -2.75 7.77 -2.17; W 2.75 0.00 -2.17; W 1.83 2.59 -2.17; W 0.92 5.18 -2.17; W 0.00 7.77 -2.17; W 5.49 0.00 -2.17; W 4.58 2.59 -2.17; W 3.66 5.18 -2.17; W 2.75 7.77 -2.17; W 8.24 0.00 -2.17; W 7.32 2.59 -2.17; W 6.41 5.18 -2.17; W 5.49 7.77 -2.17; W 0.92 1.30 0.00; W 0.00 3.88 0.00; W -0.92 6.47 0.00; W -1.83 9.06 0.00; W 3.66 1.30 0.00; W 2.75 3.88 0.00; W 1.83 6.47 0.00; W 0.92 9.06 0.00; W 6.41 1.29 0.00; W 5.49 3.89 0.00; W 4.58 6.47 0.00; W 3.66 9.06 0.00; W 9.16 1.29 0.00; W 8.24 3.88 0.00; W 7.32 6.47 0.00; W 6.41 9.06 0.00"}, "layers": [{"copies": 1, "per_nm²": 0.9, "each_further_copy_eV": {"rev-vdW-DF2": -2.58, "r²SCAN+rVV10": -2.82, "optB88-vdW": -2.49, "RPBE": -2.18, "range": "0.64 eV, 25% of their mean size (0.33 eV without RPBE)", "signs": "agree"}, "in_rev-vdW-DF2": {"copies_by_their_bonds": {"Si to 4 W": 1}, "bonds_to_the_slab_Å": {"Si–W": "2.46 to 2.80"}, "mean_bader_charge_e": -0.34, "work_function_eV": 5.24, "largest_move_of_a_slab_atom_Å": 0.09, "the_last_copy's_wavenumbers_cm-1": "50 60 156 212 263 574", "structure_Å": "Si 5.49 7.77 1.80; Cl 5.50 7.78 3.87"}}, {"copies": 4, "per_nm²": 3.5, "each_further_copy_eV": {"rev-vdW-DF2": -2.68, "r²SCAN+rVV10": -2.87, "optB88-vdW": -2.6, "RPBE": -2.21, "range": "0.66 eV, 25% of their mean size (0.27 eV without RPBE)", "signs": "agree"}, "mean_of_all_copies_eV": {"rev-vdW-DF2": -2.66, "r²SCAN+rVV10": -2.86, "optB88-vdW": -2.57, "RPBE": -2.2}, "in_rev-vdW-DF2": {"copies_by_their_bonds": {"Si to 4 W": 4}, "bonds_to_the_slab_Å": {"Si–W": "2.48 to 2.78"}, "to_the_nearest_other_copy_Å": "4.48 to 4.49", "mean_bader_charge_e": -0.31, "work_function_eV": 5.61, "largest_move_of_a_slab_atom_Å": 0.18, "the_last_copy's_wavenumbers_cm-1": "57 57 119 213 257 580", "structure_Å": "Si 1.83 2.59 1.83; Cl 1.83 2.58 3.88; Si 1.83 10.36 1.83; Cl 1.83 10.35 3.88; Si 5.49 7.77 1.83; Cl 5.49 7.76 3.88; Si -1.83 5.18 1.83; Cl -1.83 5.17 3.88"}}, {"copies": 6, "per_nm²": 5.3, "each_further_copy_eV": {"rev-vdW-DF2": -2.48, "r²SCAN+rVV10": -2.68, "optB88-vdW": -2.37, "RPBE": -1.8, "range": "0.88 eV, 38% of their mean size (0.31 eV without RPBE)", "signs": "agree"}, "mean_of_all_copies_eV": {"rev-vdW-DF2": -2.6, "r²SCAN+rVV10": -2.8, "optB88-vdW": -2.5, "RPBE": -2.07}, "in_rev-vdW-DF2": {"copies_by_their_bonds": {"Si to 4 W": 4, "Si to 3 W": 2}, "bonds_to_the_slab_Å": {"Si–W": "2.46 to 2.92"}, "to_the_nearest_other_copy_Å": "3.26", "mean_bader_charge_e": -0.22, "work_function_eV": 5.49, "largest_move_of_a_slab_atom_Å": 0.15, "the_last_copy_is_bonded": "Si to 3 W", "the_last_copy's_wavenumbers_cm-1": "54 115 130 221 244 591", "structure_Å": "Si 5.39 7.78 1.86; Cl 5.26 7.57 3.90; Si -0.31 7.99 1.90; Cl -0.24 7.94 3.94; Si 9.21 5.08 1.86; Cl 9.05 4.89 3.90; Si 5.60 -0.01 1.86; Cl 5.73 0.20 3.90; Si 1.79 2.69 1.86; Cl 1.94 2.88 3.90; Si 7.63 10.14 1.90; Cl 7.57 10.19 3.94"}}, {"copies": 8, "per_nm²": 7.0, "each_further_copy_eV": {"rev-vdW-DF2": -2.45, "r²SCAN+rVV10": -2.67, "optB88-vdW": -2.34, "RPBE": -1.66, "range": "1.01 eV, 44% of their mean size (0.33 eV without RPBE)", "signs": "agree"}, "mean_of_all_copies_eV": {"rev-vdW-DF2": -2.56, "r²SCAN+rVV10": -2.77, "optB88-vdW": -2.46, "RPBE": -1.96}, "in_rev-vdW-DF2": {"copies_by_their_bonds": {"Si to 3 W": 8}, "bonds_to_the_slab_Å": {"Si–W": "2.48 to 2.59"}, "to_the_nearest_other_copy_Å": "3.28", "mean_bader_charge_e": -0.17, "work_function_eV": 5.43, "largest_move_of_a_slab_atom_Å": 0.08, "the_last_copy's_wavenumbers_cm-1": "74 137 150 222 236 590", "structure_Å": "Si -2.41 7.53 1.91; Cl -2.39 7.52 3.96; Si 6.07 5.42 1.91; Cl 6.05 5.43 3.96; Si -1.26 10.60 1.91; Cl -1.28 10.62 3.96; Si 4.24 10.60 1.91; Cl 4.22 10.61 3.96; Si 0.58 5.42 1.91; Cl 0.55 5.44 3.96; Si 3.09 7.53 1.91; Cl 3.11 7.51 3.96; Si -0.58 2.35 1.91; Cl -0.55 2.34 3.96; Si 4.92 2.35 1.91; Cl 4.94 2.33 3.96"}}, {"copies": 10, "per_nm²": 8.8, "each_further_copy_eV": {"rev-vdW-DF2": -1.65, "r²SCAN+rVV10": -1.74, "optB88-vdW": -1.49, "RPBE": -0.6, "range": "1.14 eV, 83% of their mean size (0.25 eV without RPBE)", "signs": "agree"}, "mean_of_all_copies_eV": {"rev-vdW-DF2": -2.38, "r²SCAN+rVV10": -2.56, "optB88-vdW": -2.27, "RPBE": -1.69}, "in_rev-vdW-DF2": {"copies_by_their_bonds": {"Si to 3 W": 6, "Si to 4 W": 4}, "bonds_to_the_slab_Å": {"Si–W": "2.44 to 3.18"}, "to_the_nearest_other_copy_Å": "3.08 to 3.29", "mean_bader_charge_e": -0.13, "work_function_eV": 5.18, "largest_move_of_a_slab_atom_Å": 0.12, "the_last_copy_is_bonded": "Si to 4 W", "the_last_copy's_wavenumbers_cm-1": "87 126 137 210 267 575", "structure_Å": "Si -0.38 9.98 1.97; Cl -0.01 9.72 3.97; Si 8.58 7.35 1.94; Cl 8.62 7.30 3.98; Si 0.57 5.60 1.94; Cl 0.53 5.65 3.98; Si 5.08 2.41 1.94; Cl 5.15 2.39 3.98; Si 6.11 5.39 1.89; Cl 5.98 5.49 3.93; Si 3.05 7.55 1.89; Cl 3.19 7.46 3.93; Si 4.07 10.54 1.94; Cl 4.00 10.56 3.98; Si 9.53 2.97 1.97; Cl 9.17 3.23 3.97; Si 1.80 2.56 1.93; Cl 1.86 2.64 3.98; Si 7.34 10.40 1.93; Cl 7.29 10.32 3.98"}}, {"copies": 12, "per_nm²": 10.5, "each_further_copy_eV": {"rev-vdW-DF2": -1.51, "r²SCAN+rVV10": -1.66, "optB88-vdW": -1.3, "RPBE": -0.29, "range": "1.37 eV, 115% of their mean size (0.36 eV without RPBE)", "signs": "agree"}, "mean_of_all_copies_eV": {"rev-vdW-DF2": -2.23, "r²SCAN+rVV10": -2.41, "optB88-vdW": -2.11, "RPBE": -1.46}, "in_rev-vdW-DF2": {"copies_by_their_bonds": {"Si to 3 W": 8, "Si to 4 W": 4}, "bonds_to_the_slab_Å": {"Si–W": "2.45 to 2.88"}, "to_the_nearest_other_copy_Å": "3.05 to 3.17", "mean_bader_charge_e": -0.1, "work_function_eV": 4.94, "largest_move_of_a_slab_atom_Å": 0.11, "the_last_copy_is_bonded": "Si to 3 W", "the_last_copy's_wavenumbers_cm-1": "149 168 196 217 220 583", "structure_Å": "Si 4.91 8.18 1.97; Cl 4.96 8.15 4.01; Si 4.58 2.59 1.91; Cl 4.58 2.59 3.95; Si 6.41 5.18 1.91; Cl 6.41 5.18 3.95; Si 2.42 9.95 1.97; Cl 2.36 9.98 4.01; Si -1.25 4.77 1.97; Cl -1.30 4.80 4.01; Si 7.91 2.18 1.97; Cl 7.86 2.21 4.01; Si -0.91 10.36 1.91; Cl -0.91 10.36 3.95; Si -2.74 7.77 1.91; Cl -2.75 7.77 3.95; Si 10.41 0.41 1.97; Cl 10.46 0.38 4.01; Si 0.59 7.36 1.97; Cl 0.53 7.39 4.01; Si 1.25 3.00 1.97; Cl 1.30 2.97 4.01; Si 3.08 5.59 1.97; Cl 3.13 5.56 4.01"}}, {"copies": 13, "per_nm²": 11.4, "each_further_copy_eV": {"rev-vdW-DF2": 3.44, "r²SCAN+rVV10": 3.75, "optB88-vdW": 3.88, "RPBE": 4.73, "range": "1.29 eV, 33% of their mean size (0.44 eV without RPBE)", "signs": "agree"}, "mean_of_all_copies_eV": {"rev-vdW-DF2": -1.8, "r²SCAN+rVV10": -1.94, "optB88-vdW": -1.65, "RPBE": -0.98}, "in_rev-vdW-DF2": {"copies_by_their_bonds": {"Si to 3 W": 10, "Si to 4 W": 2, "Cl to 1 W; Si to 4 W": 1}, "bonds_to_the_slab_Å": {"Cl–W": "2.62", "Si–W": "2.45 to 3.09"}, "to_the_nearest_other_copy_Å": "2.39 to 2.99", "contacts_of_bonding_length_between_copies": {"Si–Si": 9, "Cl–Si": 2}, "mean_bader_charge_e": -0.12, "work_function_eV": 4.8, "largest_move_of_a_slab_atom_Å": 0.16, "the_last_copy_is_bonded": "Si to 3 W", "the_last_copy's_wavenumbers_cm-1": "141 169 183 195 289 533", "structure_Å": "Si 5.51 7.79 1.82; Cl 6.72 9.50 2.58; Si 3.89 3.03 1.99; Cl 3.95 2.96 4.02; Si 5.09 0.11 1.95; Cl 5.14 0.08 3.98; Si 7.17 2.81 1.92; Cl 7.13 2.77 3.96; Si -0.36 2.11 1.96; Cl -0.44 2.04 4.00; Si 0.26 7.70 1.92; Cl 0.23 7.64 3.97; Si 5.93 5.45 2.05; Cl 5.84 5.53 4.11; Si -1.55 10.72 1.96; Cl -1.59 10.62 4.00; Si 1.56 4.68 1.99; Cl 1.47 4.70 4.02; Si 8.54 7.63 2.01; Cl 8.24 7.61 4.08; Si -1.59 4.84 1.95; Cl -1.63 4.88 3.98; Si 8.01 0.24 2.01; Cl 8.09 -0.06 4.08; Si 3.16 7.40 2.05; Cl 3.27 7.35 4.11"}}, {"copies": 14, "per_nm²": 12.3, "each_further_copy_eV": {"rev-vdW-DF2": 1.49, "r²SCAN+rVV10": 1.62, "optB88-vdW": 1.53, "RPBE": 2.7, "range": "1.21 eV, 66% of their mean size (0.13 eV without RPBE)", "signs": "agree"}, "mean_of_all_copies_eV": {"rev-vdW-DF2": -1.56, "r²SCAN+rVV10": -1.68, "optB88-vdW": -1.42, "RPBE": -0.72}, "in_rev-vdW-DF2": {"copies_by_their_bonds": {"Si to 4 W": 6, "Si to 3 W": 6, "Si to 2 W": 2}, "bonds_to_the_slab_Å": {"Si–W": "2.39 to 3.06"}, "to_the_nearest_other_copy_Å": "2.25 to 2.77", "contacts_of_bonding_length_between_copies": {"Si–Si": 13}, "mean_bader_charge_e": -0.12, "work_function_eV": 4.99, "largest_move_of_a_slab_atom_Å": 0.12, "the_last_copy_is_bonded": "Si to 4 W", "the_last_copy's_wavenumbers_cm-1": "127 181 206 233 305 569", "structure_Å": "Si -1.91 5.27 1.95; Cl -1.82 5.21 3.99; Si 6.41 4.96 1.92; Cl 6.29 4.55 3.90; Si 0.06 -0.09 1.95; Cl -0.02 -0.03 3.99; Si 0.22 2.59 2.27; Cl 0.64 2.86 4.29; Si 3.73 3.37 2.06; Cl 3.45 3.69 4.05; Si 1.96 8.58 2.29; Cl 1.62 8.91 4.34; Si 1.10 5.19 1.85; Cl 1.05 5.79 3.81; Si 6.15 7.54 2.04; Cl 6.73 7.49 4.00; Si 2.73 0.22 1.92; Cl 2.86 0.63 3.90; Si 3.53 6.97 2.28; Cl 3.87 6.64 4.33; Si -0.66 8.01 2.04; Cl -1.25 8.05 4.00; Si 8.93 2.59 2.27; Cl 8.50 2.33 4.29; Si 5.42 1.82 2.06; Cl 5.70 1.50 4.05; Si 8.04 0.00 1.86; Cl 8.10 -0.60 3.81"}}, {"copies": 15, "per_nm²": 13.2, "each_further_copy_eV": {"rev-vdW-DF2": 5.16, "r²SCAN+rVV10": 5.27, "optB88-vdW": 5.81, "RPBE": 6.53, "range": "1.37 eV, 24% of their mean size (0.65 eV without RPBE)", "signs": "agree"}, "mean_of_all_copies_eV": {"rev-vdW-DF2": -1.11, "r²SCAN+rVV10": -1.22, "optB88-vdW": -0.94, "RPBE": -0.23}, "in_rev-vdW-DF2": {"copies_by_their_bonds": {"Si to 3 W": 11, "Si to 4 W": 3, "Si to 2 W": 1}, "bonds_to_the_slab_Å": {"Si–W": "2.38 to 3.19"}, "to_the_nearest_other_copy_Å": "2.31 to 2.78", "contacts_of_bonding_length_between_copies": {"Si–Si": 24}, "mean_bader_charge_e": -0.12, "work_function_eV": 4.58, "largest_move_of_a_slab_atom_Å": 0.19, "the_last_copy_is_bonded": "Si to 3 W", "the_last_copy's_wavenumbers_cm-1": "142 207 227 260 284 509", "structure_Å": "Si 6.73 4.94 2.02; Cl 6.67 4.99 4.11; Si 10.54 2.23 1.97; Cl 10.58 2.33 4.00; Si 7.55 2.45 1.86; Cl 7.83 2.49 3.83; Si -2.49 7.47 1.90; Cl -2.68 7.44 3.91; Si 2.46 9.50 2.29; Cl 2.64 8.56 4.15; Si 2.36 2.28 1.94; Cl 2.42 2.22 3.94; Si -1.39 4.90 1.91; Cl -1.53 4.89 3.91; Si 5.31 1.30 2.32; Cl 5.17 2.07 4.26; Si 11.51 -0.28 2.02; Cl 11.59 -0.23 4.06; Si 5.36 7.58 1.84; Cl 5.41 7.54 3.85; Si 1.39 4.88 2.03; Cl 1.25 4.74 4.11; Si 0.49 7.28 1.95; Cl 0.16 7.25 3.93; Si 8.65 -0.19 2.02; Cl 8.69 -0.07 4.08; Si 4.14 5.03 1.88; Cl 3.92 5.06 3.88; Si 3.38 -0.38 2.07; Cl 3.50 -0.40 4.15"}}, {"copies": 16, "per_nm²": 14.1, "each_further_copy_eV": {"rev-vdW-DF2": 3.59, "r²SCAN+rVV10": 3.91, "optB88-vdW": 4.16, "RPBE": 5.15, "range": "1.56 eV, 37% of their mean size (0.57 eV without RPBE)", "signs": "agree"}, "mean_of_all_copies_eV": {"rev-vdW-DF2": -0.82, "r²SCAN+rVV10": -0.9, "optB88-vdW": -0.62, "RPBE": 0.1}, "in_rev-vdW-DF2": {"copies_by_their_bonds": {"Si to 3 W": 12, "Si to 4 W": 4}, "bonds_to_the_slab_Å": {"Si–W": "2.44 to 2.62"}, "to_the_nearest_other_copy_Å": "2.62 to 2.75", "contacts_of_bonding_length_between_copies": {"Si–Si": 36}, "mean_bader_charge_e": -0.13, "work_function_eV": 4.37, "largest_move_of_a_slab_atom_Å": 0.58, "the_last_copy_is_bonded": "Si to 3 W", "the_last_copy's_wavenumbers_cm-1": "171 231 256 261 306 575", "structure_Å": "Si 7.88 1.69 2.11; Cl 7.92 1.53 4.16; Si 3.22 7.33 1.97; Cl 3.22 7.18 3.98; Si 2.25 2.36 1.97; Cl 2.19 2.40 4.01; Si -2.49 7.72 1.71; Cl -2.48 8.01 3.71; Si 5.97 -0.44 1.97; Cl 5.96 -0.59 3.98; Si 1.33 4.95 1.97; Cl 1.28 4.99 4.00; Si -3.41 10.31 1.70; Cl -3.40 10.60 3.71; Si 6.96 4.28 2.11; Cl 7.01 4.12 4.16; Si 8.79 -0.90 2.11; Cl 8.84 -1.06 4.16; Si 4.14 4.74 1.97; Cl 4.13 4.59 3.98; Si 3.16 -0.23 1.97; Cl 3.11 -0.19 4.00; Si 9.41 5.13 1.70; Cl 9.42 5.42 3.71; Si 0.42 7.54 1.97; Cl 0.36 7.58 4.01; Si -0.66 2.54 1.70; Cl -0.65 2.83 3.71; Si 6.04 6.87 2.11; Cl 6.09 6.71 4.16; Si 5.05 2.15 1.96; Cl 5.05 2.00 3.98"}}], "denser_layers": "The search stopped once further copies bound over 3.5 eV more weakly than a lone one on PET-MAD. Beyond 12 in the cell further copies bind over 3.5 eV more weakly than a lone one in rev-vdW-DF2, so those rows are forced packings. A real layer may saturate well before that.", "unevenness": "In rev-vdW-DF2 these counts lie above patches of a thinner and a denser layer: 13 (0.98 eV a cell), 15 (0.78 eV a cell). Either the copies gather into islands, or the cell or the search missed a lower arrangement.", "lower_structures": ["In rev-vdW-DF2, with 13 in the cell, a start in which a copy broke up ended 0.90 eV a cell lower, so that layer is at best metastable.", "In rev-vdW-DF2, with 15 in the cell, a start in which two copies came within bonding distance ended 1.87 eV a cell lower, so that layer is at best metastable."], "whether_the_methods_agree_on_further_copies": {"margin_eV": 0.05, "on_each_member's_sign": {"agree": 10, "disagree": 0}, "on_each_pair's_order": {"agree": 43, "disagree": 0, "too_close_to_tell": 2}}, "run_times": ["a search for a fragment's layers with the learned potential PET-MAD (96 atoms): 2,155 s on 16 vCPUs (AMD EPYC).", "anneals by molecular dynamics, and relaxations with a learned potential, and not DFT, 10 runs (66 to 96 atoms): 90 to 152 s each on one shared H100.", "relaxations with a learned potential, and not DFT, 10 runs (66 to 96 atoms): 1 to 2 s each on one shared H100.", "rev-vdW-DF2 relaxation of a slab in our DFT code, 36 runs (64 to 96 atoms): 78 to 1,722 s each on 16 vCPUs (AMD EPYC, Intel Xeon).", "rev-vdW-DF2 single point on a slab in our DFT code, with a search for lower electronic states, 12 runs (64 to 96 atoms): 122 to 1,170 s each on 16 vCPUs (AMD EPYC, Intel Xeon).", "r²SCAN+rVV10 single point on a slab in our DFT code, with a search for lower electronic states, 11 runs (64 to 96 atoms): 122 to 625 s each on 16 vCPUs (AMD EPYC, Intel Xeon).", "optB88-vdW single point on a slab in our DFT code, with a search for lower electronic states, 11 runs (64 to 96 atoms): 45 to 214 s each on 16 vCPUs (AMD EPYC, Intel Xeon).", "RPBE single point on a slab in our DFT code, with a search for lower electronic states, 11 runs (64 to 96 atoms): 29 to 137 s each on 16 vCPUs (AMD EPYC, Intel Xeon).", "rev-vdW-DF2 force constants of an adsorbate by finite differences in our DFT code, 10 runs (66 to 96 atoms): 277 to 1,285 s each on 16 vCPUs (AMD EPYC, Intel Xeon)."]}